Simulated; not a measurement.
{"formula": "TlPdAuCl6", "space_group": "Cm", "property": "relaxed structure and formation energy", "method": {"name": "r²SCAN+rVV10", "program": "our DFT code"}, "notes": ["The values with spin–orbit coupling rest on a further run, with no atom moved. All the others leave it out. In our tests on six compounds, our DFT code and VASP differed by 0.01 eV per atom on average in the coupling's effect on the formation energy.", "The hull is built from a list of measured and predicted phases of these elements, in the same method. Most of those were relaxed by a learned potential and then loosely by DFT, which in a few left the potential's cell as it was.", "In our tests the cohesive energies of 22 transition metals missed by 0.4 eV per atom on average, and a compound carries its elements' errors in proportion.", "Without spin–orbit coupling, which lowers free atoms of Tl, Pb, Bi and Po, the cohesive energy is too high.", "A label such as Cl1 counts that element's sites, in the structure's order.", "Our list of phases has no other structure of this formula, so none was compared."], "caution": "Some of these results are doubtful; see the notes after them.", "structure": {"cell": {"a": 7.643, "b": 6.851, "c": 9.705, "beta": 92.62}, "sites": [["Tl", "2a", 0, 0, 0], ["Pd", "2a", 0.3878, 0, 0.32], ["Au", "2a", 0.6101, 0, 0.6336], ["Cl", "4b", 0.0024, 0.2663, 0.4769], ["Cl", "4b", 0.212, 0.2617, 0.7808], ["Cl", "4b", 0.2749, 0.2384, 0.1796]], "relaxed_in": "r²SCAN+rVV10", "before_relaxation": {"source": "a calculated one from the Alexandria database", "space_group": "Cm", "cell": {"a": 8.65, "b": 7.262, "c": 9.569, "beta": 94.98}, "sites": [["Tl", "2a", 0, 0, 0], ["Pd", "2a", 0.3951, 0, 0.3038], ["Au", "2a", 0.6066, 0, 0.6275], ["Cl", "4b", 0.0058, 0.2791, 0.4642], ["Cl", "4b", 0.2038, 0.2747, 0.7799], ["Cl", "4b", 0.2886, 0.2253, 0.1588]]}}, "values": {"formation_energy_eV_per_atom": -0.695, "energy_above_hull_meV_per_atom": 71, "cohesive_energy_eV_per_atom": 2.75, "band_gap_eV": 0.55, "gap_is_direct": false, "least_direct_gap_eV": 0.58, "density_g_per_cm3": 4.71, "volume_Å3_per_atom": 28.2, "magnetic_order": "none", "formation_energy_with_spin_orbit_eV_per_atom": -0.681, "band_gap_with_spin_orbit_eV": 0.56, "least_direct_gap_with_spin_orbit_eV": 0.6, "dimensions_of_bonding": 3, "is_polar": true, "nearest_neighbours_Å": {"Pd–Cl": 2.27, "Au–Cl": 2.28, "Tl–Cl": 3.08}, "neighbours": {"Tl": "8 Cl at 3.08 to 3.41 Å [TlCl₈ cube]", "Pd": "4 Cl (2 at 2.27 and 2 at 2.35 Å) [PdCl₄ square, angles 86 to 92°]", "Au": "4 Cl (2 at 2.28 and 2 at 2.33 Å) [AuCl₄ square]", "Cl1": "1 Au at 2.33 Å and 1 Pd at 2.35 Å (Au–Cl–Pd 94°)", "Cl2": "1 Au at 2.28 Å and 2 Tl at 3.27 and 3.41 Å", "Cl3": "1 Pd at 2.27 Å and 2 Tl at 3.08 and 3.13 Å"}, "shortest_distances_of_other_pairs_Å": {"Pd–Au": 3.42}, "lowest_mixture_of_other_formulas": [{"formula": "TlAuCl4", "space_group": "C2/c", "share_of_atoms": 0.667, "formation_energy_eV_per_atom": -0.794, "structure_is_from": "the Materials Project"}, {"formula": "PdCl2", "space_group": "P2_1/c", "share_of_atoms": 0.333, "formation_energy_eV_per_atom": -0.712, "structure_is_from": "the Materials Project"}], "energy_above_that_mixture_meV_per_atom": 71}, "notes_on_the_results": {"notes": ["DFT reaches this structure both by itself and after a learned potential has taken the relaxation's first steps. No distortion of lower symmetry was looked for, except any that an order of spins or orbitals brings, so the crystal may be unstable against one.", "With a gap as narrow as this crystal's, r²SCAN+rVV10 can put the wrong valley lowest, as it does in Ge.", "Through its 8 Cl, Tl shares edges with 4 Tl, 1 Pd and 1 Au, and corners with 2 Pd and 2 Au. Through its 4 Cl, Pd shares edges with 1 Tl and 1 Au, and corners with 2 Tl. Through its 4 Cl, Au shares edges with 1 Tl and 1 Pd, and corners with 2 Tl.", "The formation energy is relative to hcp Tl, fcc Pd (ferromagnetic in r²SCAN+rVV10, unlike the real metal; the moments lower that metal by about 10 meV per Pd atom), fcc Au and Cl₂ molecules.", "No moments survive from a start with parallel spins.", "The band gap is indirect, from the zone-boundary point k = (0.5, 0.5, −0.5) to a point near k = (0, 0.49, 0.49). The least direct gap lies at the zone-boundary point k = (0.5, 0.5, −0.5). Here k is in the reciprocal axes of the conventional cell.", "Spin–orbit coupling changes the gap by at most a third, and on average narrows the direct gaps by under a third of the least one, so the bands are taken not to be inverted by it.", "In our tests on compounds of Rh, Ir, Pd, Pt or Au with oxygen or a halogen, so narrow a gap in r²SCAN+rVV10 was typically 45 to 65% narrower than HSE06's, which may itself be too wide."], "on_the_method": {"known_error": "On compounds with a large volume per atom in our tests, it missed measured formation enthalpies by 0.06 eV per atom and volumes by 1.7% on average. Its competing phases and elements may have used any of our builds. Put on one zero, their energies agreed within 0.13 meV per atom in nine of ten, but about one magnetic run in fifty ended in another state."}}, "run_times": {"relaxation_and_ground_state": ["The learned potential PET-MAD, first guess at the structure, which DFT may not use (9 atoms): 16 s on 4 vCPUs (Intel Xeon).", "Our DFT code, r²SCAN+rVV10 single point, 3 runs (9 atoms): from 15 s (48 k-points) to 24 s (48 k-points, spin-polarised) on 4 vCPUs (Intel Xeon), summing to 62 s.", "Our DFT code, r²SCAN+rVV10 single point, 2 runs (9 atoms, 192 k-points): 12 s each on 16 vCPUs (Intel Xeon).", "Our DFT code, r²SCAN+rVV10 relaxation, 4 runs (9 atoms): from 8 s (144 k-points, 2 steps) to 13 s (72 k-points, 8 steps) on 16 vCPUs (Intel Xeon), summing to 41 s.", "Our DFT code, r²SCAN+rVV10 single point with band energies, 2 runs (9 atoms, 96 k-points): 12 s (bands at 46 k-points) and 21 s (bands at 170 k-points) on 16 vCPUs (Intel Xeon).", "Our DFT code, r²SCAN+rVV10 single point with band energies (9 atoms, 96 k-points, bands at 30 k-points): 15 s on 4 vCPUs (AMD EPYC).", "Our DFT code, r²SCAN+rVV10+SOC single point with band energies, 2 runs (9 atoms, 48 k-points): 9 s (with a search for the band edges over many further k-points) and 13 s (bands at 11 k-points) on 16 vCPUs.", "Together these used 38 vCPU-minutes."]}}